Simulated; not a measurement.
{"formula": "Mg14NiFeO16", "space_group": "Pmmm", "property": "magnetic ground state among collinear orders", "method": {"name": "r²SCAN+U (U = 2.4 eV on Ni and 2.5 eV on Fe)", "program": "dft", "known_error": "On oxides and halides with a U in our tests, it told rightly whether a magnet has a net moment or is an antiferromagnet in 158 of 184, missed measured ordered moments by 0.3 μB on average, and gave an order to 10 of 11 that really have none. Its competing phases and elements may have used any of our builds. Put on one zero, their energies agreed within 0.13 meV per atom in nine of ten, but about one magnetic run in fifty ended in another state."}, "notes": ["The moments are spins alone, and a site's is that within a sphere whose radius is about 0.4 of its atom's shortest bond.", "A label such as O7 counts that element's sites, in the structure's order.", "In our tests on oxides, the gap in r²SCAN with a U missed measured ones by 0.5 eV on average, and was about as often too wide as too narrow."], "caution": "Some of these results are doubtful; see the notes after them.", "values": {"magnetic_order": "antiferromagnetic", "kind_of_order_is_decided_in_this_method": true, "net_moment_μB_per_formula_unit": 0.0, "site_moments_μB": {"Ni": [1.65, -1.65], "Fe": [3.41, -3.41], "O7": [0.04, -0.04], "O8": [0.03, -0.03]}, "list_of_orders": [{"order": "the ground state's order (spins opposed in all of the Ni–Ni pairs at 4.20 Å, all of the Fe–Fe pairs at 4.20 Å, all of the Fe–Ni pairs at 4.22 Å and all of the Ni–Ni pairs at 8.44 Å)", "energy_meV_per_magnetic_atom": -78}, {"order": "spins opposed in all of the Ni–Ni pairs at 4.20 Å, all of the Fe–Fe pairs at 4.20 Å, all of the Fe–Ni pairs at 4.22 Å and none of the Ni–Ni pairs at 8.44 Å", "energy_meV_per_magnetic_atom": -78}, {"order": "spins opposed in all of the Ni–Ni pairs at 4.20 Å, all of the Fe–Fe pairs at 4.20 Å, half of the Fe–Ni pairs at 4.22 Å and none of the Ni–Ni pairs at 8.44 Å", "energy_meV_per_magnetic_atom": -61}, {"order": "Fe opposed to Ni (spins opposed in none of the Ni–Ni pairs at 4.20 Å, none of the Fe–Fe pairs at 4.20 Å, all of the Fe–Ni pairs at 4.22 Å and none of the Ni–Ni pairs at 8.44 Å)", "energy_meV_per_magnetic_atom": -39}, {"order": "parallel spins", "energy_meV_per_magnetic_atom": 0}]}, "structure": {"cell": {"a": 4.197, "b": 8.441, "c": 8.437}, "sites": [["Mg", "1a", 0, 0, 0], ["Mg", "1e", 0, 0.5, 0], ["Mg", "2o", 0.5, 0.2494, 0], ["Mg", "2p", 0.5, 0.2463, 0.5], ["Mg", "2s", 0.5, 0, 0.2509], ["Mg", "2t", 0.5, 0.5, 0.2477], ["Mg", "4u", 0, 0.2495, 0.2508], ["Ni", "1c", 0, 0, 0.5], ["Fe", "1g", 0, 0.5, 0.5], ["O", "1b", 0.5, 0, 0], ["O", "1d", 0.5, 0, 0.5], ["O", "1f", 0.5, 0.5, 0], ["O", "1h", 0.5, 0.5, 0.5], ["O", "2m", 0, 0.2491, 0], ["O", "2n", 0, 0.2452, 0.5], ["O", "2q", 0, 0, 0.2484], ["O", "2r", 0, 0.5, 0.2443], ["O", "4v", 0.5, 0.2502, 0.251]], "relaxed_in": "r²SCAN+U (U = 2.4 eV on Ni and 2.5 eV on Fe)", "starting_structure": "a calculated one from the Materials Project"}, "ground_state": {"method": "r²SCAN+U", "program": "dft", "energy_above_hull_meV_per_atom": 9}, "notes_on_the_results": {"notes": ["By their coarse meshes of k-points, the list's energies can be several meV off.", "The lowest calculated mixture of competing phases rests on the fitted energy of Ni, with which that metal's compounds are usually off by 0.1 eV for each of its atoms, and seldom by over 0.3. Alloys and other metal-rich compounds of Ni are left out in r²SCAN+U, and one of them might lower the mixture.", "Spins are opposed in all of the Fe–Fe pairs at 4.20 Å and in all of the Ni–Ni pairs at 4.20 Å. The pairs that O bridges at over 140° are Fe–O–Fe at 4.20 Å (180°), all opposed; Ni–O–Ni at 4.20 Å (180°), all opposed; and Fe–O–Ni at 4.22 Å (180°), all opposed.", "This is the lowest state found from 14 collinear starts. The list's distances and energies, per Ni or Fe atom, are from rougher runs with fewer k-points, on the structure relaxed from parallel spins. With the two compared states relaxed and with the full k-points, this state lies 79 meV per Ni or Fe atom below parallel spins. The list leaves out further states, from −61 up.", "The electrons with a U may settle in several states, and this is the lowest that a search found in this cell."]}}